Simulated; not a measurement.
{"formula": "SrZrO3", "space_group": "Pnma", "property": "point defect", "of": {"defect": "Pr on Sr's site"}, "method": {"name": "r²SCAN supercell at one k-point, searched from several starting structures in PBEsol, corrected for its size, and set against HSE06's band edges, with the energies of the states that are stable or nearly so from a larger supercell of 200 atoms, with the 4f electrons of Pr held in the core, as many as Pr³⁺ has", "program": "VASP 6.6.1, with our DFT code for the band edges and the permittivity, and pydefect 0.10.1 for the correction", "known_error": "This sort of defect wasn't checked systematically, but donors' levels deeper than 0.1 eV were 0.4 eV from measured ones on average, and anion vacancies' 0.6 eV; any level at which the 4f shell of Pr gains or loses an electron is missing, and so is any charge that needs one; formation energies were 0.5 eV off for Schottky and Frenkel pairs, nearly all in halides, and a like calculation of neutral oxygen vacancies was 0.8 eV off; those tests had no larger supercell."}, "notes": ["Charges from +1 to −1 were calculated, in a supercell of 80 atoms whose images lie 11.6 Å apart. There, at one mean-value k-point, away from Γ, VASP relaxed 15 defect structures with PBEsol, and then, with r²SCAN, the best at each charge that the defect held. A relaxation stops, often at its first step in the second functional, once it is predicted to gain under 4 meV more in the first or 8 meV in the second, and that gain is counted. One that runs out of steps may have up to 50 meV left. The size correction (after Kumagai and Oba) uses a static permittivity of 33 to 38 by axis.", "The competing phases have Pr only as trivalent, so a real phase with another valence could raise the defect's least cost.", "The remaining notes are on the crystal's structure and ground state.", "The gap in r²SCAN is typically 20 to 30% too narrow, by our tests."], "caution": "Some of these results are doubtful; see the notes after them.", "values": {"host_band_gap_eV": 5.31, "stable_charges": [1, 0], "further_charges_may_be_stable": true, "transition_levels": [{"charges": "+1/0", "above_valence_band_eV": 5.3, "below_conduction_band_eV": 0.01, "kind": "shallow donor"}], "formation_energy_with_fermi_level_at_valence_band_top_eV": {"+1": -4.7, "0": 0.6}, "formation_energy_with_fermi_level_in_mid_gap_eV": -2.05, "growth_for_these_energies": {"favours_the_defect": "most", "chemical_potentials_from_elements_at_0_K_eV": {"Pr": -0.23, "Sr": -0.57}, "in_equilibrium_with": ["solid Pr₂O₃ from the Materials Project", "solid Zr₃O from the Materials Project", "solid Pr₂Zr₂O₇ from the Materials Project"]}}, "structure": {"cell": {"a": 5.839, "b": 8.209, "c": 5.794}, "sites": [["Sr", "4c", 0.0303, 0.25, 0.4933], ["Zr", "4a", 0, 0, 0], ["O", "4c", 0.4814, 0.25, 0.5744], ["O", "8d", 0.2147, 0.5393, 0.7145]], "relaxed_in": "r²SCAN", "starting_structure": "a measured one from the Crystallography Open Database"}, "ground_state": {"method": "r²SCAN", "program": "our DFT code", "energy_above_hull_meV_per_atom": 0, "magnetic_order": "none"}, "notes_on_the_results": {"notes": ["Aligned by the mean electrostatic potential, HSE06's valence-band top lies 0.74 eV below r²SCAN's, and its conduction-band bottom 0.29 eV above r²SCAN's, whose gap is 4.28 eV with the supercell's settings. Unless it is said below, a deep level stays put while those edges move, so its depth changes by that edge's shift.", "With r²SCAN, VASP also relaxed the states that are stable or nearly so in a larger supercell, of 200 atoms whose images lie 15.4 Å apart, and corrected them likewise. That changed their energies by −0.03 eV at +1. The results include those changes, while the structures and any other state's energy are the first cell's. Counting from the valence-band top, the first cell alone gave (+1/0) shallow, under 0.01 eV from the conduction-band bottom by a hydrogen-like model.", "The level (+1/0) is shallow: no deeper state of its electron was found by a search that began in PBEsol, and a hydrogen-like model with a calculated band mass of 0.7 free-electron masses binds it by under 0.01 eV.", "At a charge of +1, it has 8 O at 2.43 to 2.82 Å, where Sr had 8 O at 2.52 to 2.91 Å.", "The 4f electrons of Pr are held in the core, so any band edge, level or trapping that they would bring is left out. At a charge of −1 the extra electrons spread widely from each of the search's usual starting structures that settled in PBEsol, whose conduction band lies too low. So four distorted starting structures were relaxed again at a k-point where that band lies 0.23 eV higher. None gave a settled structure with those electrons localised in the gap. A DX centre isn't ruled out.", "O₂ is taken as no richer than at 1000 K and 1 bar, and all else is at 0 K. With the Fermi level less than 4.70 eV above the valence-band top its energy is below zero, so it would form until it had pushed the Fermi level back.", "Only the nearest neighbours are listed, so longer bonds may be left out. HSE06 often makes so wide a gap too narrow, by a few tenths of an eV or, in the widest, by over 2 eV, so levels may lie further from one edge or both than is given, and one just inside the true gap may be missed. The edges' error also passes into the formation energies of charged states, and of those with a shallow or localised carrier."]}, "run_times": {"this_property": ["Our DFT code, r²SCAN single point (20 atoms, 36 k-points): 6 s on 4 vCPUs (Intel Xeon 6975P-C).", "Our DFT code, HSE06 single point with band energies (20 atoms, 24 k-points, bands at 7 k-points): 3.4 min on 16 vCPUs (Intel Xeon).", "Our DFT code, r²SCAN single point with band energies (20 atoms, 64 k-points, bands at 4 k-points): 8 s on 4 vCPUs (AMD EPYC 9R45).", "Our DFT code, r²SCAN DFPT Γ-point phonons, permittivity and Born charges with their ground state (20 atoms, 36 k-points, further k-points of its own for the field's response): 36 s on 16 vCPUs (Intel Xeon).", "pydefect, finite-size charge corrections, 23 runs: 1 to 3 s each on 4 vCPUs, summing to 48 s.", "Its runs, timed or not, include those on the perfect crystal, and any on an element, but not those behind its hull of competing phases."]}}